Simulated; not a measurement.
{"formula": "Sc4GeAsSe2", "space_group": "P2/m", "property": "electric field gradients and quadrupole couplings", "method": {"name": "r²SCAN", "program": "dft", "known_error": "In our tests on 74 crystals, 83 quadrupole couplings of various elements lay typically 10% from the measured ones, and within 25% four times in five, though small ones can be far off."}, "notes": ["The gradients are for atoms at rest. Vzz is the tensor's principal value of largest size. A coupling is the size of eQVzz/h, for the isotope's tabulated quadrupole moment Q (Stone, IAEA, INDC(NDS)-0833, 2021). A site's number counts its element's sites in the structure's order."], "caution": "Some of these results are doubtful; see the notes after them.", "values": {"sites": {"Sc1": {"Vzz_1e21_V_per_m2": -0.79, "asymmetry": 0.24, "isotope": "45Sc", "quadrupole_coupling_size_MHz": 4.18, "highest_NQR_line_MHz": 0.89}, "Sc2": {"Vzz_1e21_V_per_m2": 0.71, "asymmetry": 0.41, "isotope": "45Sc", "quadrupole_coupling_size_MHz": 3.78, "highest_NQR_line_MHz": 0.796}, "Ge": {"Vzz_1e21_V_per_m2": null}, "As": {"Vzz_1e21_V_per_m2": 0.39, "asymmetry": 0.45, "Vzz_axis": "at 52° to its shortest bond (to Sc)", "isotope": "75As", "quadrupole_coupling_size_MHz": 2.91, "highest_NQR_line_MHz": 1.5}, "Se1": {"Vzz_1e21_V_per_m2": -0.86, "asymmetry": 0.09}, "Se2": {"Vzz_1e21_V_per_m2": -0.78, "asymmetry": 0.99}}}, "structure": {"cell": {"a": 6.704, "b": 3.875, "c": 6.75, "beta": 109.31}, "sites": [["Sc", "2m", 0.2519, 0, 0.7647], ["Sc", "2n", 0.2428, 0.5, 0.2362], ["Ge", "1a", 0, 0, 0], ["As", "1e", 0.5, 0.5, 0], ["Se", "1f", 0, 0.5, 0.5], ["Se", "1g", 0.5, 0, 0.5]], "relaxed_in": "r²SCAN", "starting_structure": "a calculated one from the Alexandria database"}, "ground_state": {"method": "r²SCAN", "program": "dft", "energy_above_hull_meV_per_atom": 0, "magnetic_order": "none"}, "notes_on_the_results": {"notes": ["In 10²¹ V/m², Vzz comes out as −0.31 (asymmetry 0.71) at Ge. That isn't given as a value, since it changes much with the k-points.", "At As, a coarser mesh of k-points changes the gradient by 9%.", "By Löwdin's projections, As's p orbital along the axis of Vzz holds 1.41 electrons, and the two across it 1.38 each on average. These counts move charge from anions to cations, so they compare only between sites with like neighbours, and to about 0.03 electron. In our tests an imbalance of under 0.2 electron followed the gradient poorly.", "At Sc1, Sc2, Se1 and Se2, a coarser mesh of k-points may change the gradient by up to a quarter, or by 0.04 × 10²¹ V/m² where it is small.", "Where the asymmetry is near 1, Vzz's sign and axis say little."]}, "run_times": {"this_property": ["r²SCAN single point with electric field gradients, 2 runs (8 atoms): 18 s (1,056 k-points) and 28 s (2,448 k-points) on 16 vCPUs (AMD EPYC).", "r²SCAN single point (8 atoms, 560 k-points): 20 s on 16 vCPUs (AMD EPYC).", "Together these used 18 vCPU-minutes."]}}